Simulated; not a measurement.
{"formula": "Pd8Si2Bi", "space_group": "C2/m", "property": "Bader charges", "method": {"name": "r²SCAN, with Bader's analysis of the density", "program": "our DFT code", "known_error": "In our tests on over 100 crystals, our DFT code's and VASP's mean charges of an element differed by 0.01 e in the median, and by about 0.3 e at most, in perchlorates, where our DFT code's match a calculation with all the electrons."}, "notes": ["A Bader charge is not an oxidation state: in a salt it's usually smaller, and in an alloy it also counts how the atoms share the space.", "Our own script averages the atoms' charges, and gives any maximum of the density on a bond between two like atoms of a non-metal or metalloid to those atoms.", "Electrons between the atoms, as in an electride, count as an atom's unless the density has a maximum there.", "The values leave out spin–orbit coupling."], "structure": {"cell": {"a": 15.117, "b": 3.837, "c": 6.382, "beta": 111.19}, "sites": [["Pd", "4i", 0.0969, 0, 0.4781], ["Pd", "4i", 0.1791, 0, 0.952], ["Pd", "4i", 0.2989, 0, 0.6829], ["Pd", "4i", 0.46, 0, 0.2647], ["Si", "4i", 0.3084, 0, 0.3093], ["Bi", "2a", 0, 0, 0]], "relaxed_in": "r²SCAN", "starting_structure": "a calculated one from the Alexandria database"}, "values": {"mean_charges_e": {"Pd": -0.3, "Si": 0.93, "Bi": 0.53}, "mean_basin_volumes_Å3": {"Pd": 16.5, "Si": 9.9, "Bi": 21.0}}, "ground_state": {"method": "r²SCAN", "program": "our DFT code", "energy_above_hull_meV_per_atom": 13, "magnetic_order": "none"}, "run_times": {"this_property": ["Our DFT code, r²SCAN single point with Bader charges (11 atoms, 588 k-points): 25 s on 16 vCPUs (AMD EPYC)."]}}